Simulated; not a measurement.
{"formula": "Au4Ga3Sn3", "space_group": "P3m1", "property": "relaxed structure and formation energy", "method": {"name": "r²SCAN", "program": "our DFT code", "known_error": "On alloys and other crystals with few anions or none in our tests, it missed measured formation enthalpies by 0.05 eV per atom and volumes by 1.5% on average. Its competing phases and elements may have used any of our builds. Put on one zero, their energies agreed within 0.13 meV per atom in nine of ten, but about one magnetic run in fifty ended in another state."}, "notes": ["A learned potential took the relaxation's first steps, and DFT finished it. No distortion of lower symmetry was looked for, except any that an order of spins or orbitals brings, so the crystal may be unstable against one.", "The values with spin–orbit coupling rest on a further run, with no atom moved. All the others leave it out. In our tests on six compounds, our DFT code and VASP differed by 0.01 eV per atom on average in the coupling's effect on the formation energy.", "The hull is built from a list of measured and predicted phases of these elements, in the same method. Most of those were relaxed by a learned potential and then loosely by DFT, which in a few left the potential's cell as it was.", "In our tests the cohesive energies of 22 transition metals missed by 0.4 eV per atom on average, and a compound carries its elements' errors in proportion.", "The states at the Fermi level are averaged over about 0.1 eV.", "A label such as Au1 counts that element's sites, in the structure's order.", "The formation energy is relative to fcc Au, α-Ga and grey Sn.", "Our list of phases has no other structure of this formula, so none was compared.", "r²SCAN puts grey tin, the reference for Sn, about 0.1 eV per atom too far below white tin, the metal (against the real difference in Mehl et al., arXiv:2010.07168). So a metal's formation energy can be about 0.1 eV too high for each Sn atom, as our fit to measured intermetallics also finds, with a wide scatter. That changes its energy above the hull only where elemental Sn is a competing phase."], "values": {"formation_energy_eV_per_atom": -0.161, "energy_above_hull_meV_per_atom": 15, "cohesive_energy_eV_per_atom": 3.36, "band_gap_eV": 0.0, "states_at_fermi_level_per_eV_per_atom": 0.33, "unenhanced_sommerfeld_coefficient_mJ_per_K2_per_mol_of_atoms": 0.79, "density_g_per_cm3": 10.46, "volume_Å3_per_atom": 21.49, "magnetic_order": "none", "formation_energy_with_spin_orbit_eV_per_atom": -0.178, "band_gap_with_spin_orbit_eV": 0.0, "states_at_fermi_level_with_spin_orbit_per_eV_per_atom": 0.33, "dimensions_of_bonding": 3, "is_polar": true, "nearest_neighbours_Å": {"Au–Ga": 2.57, "Au–Sn": 2.72}, "neighbours": {"Au1": "6 Sn (3 at 2.73 and 3 at 2.96 Å), 1 Ga at 2.88 Å and 1 Au at 2.91 Å", "Au2 and Au3": "4 Ga at 2.57 to 2.67 Å, 3 Sn at 2.87 to 2.89 Å and 1 Au at 2.87 to 2.91 Å", "Au4": "3 Ga at 2.68 Å, 4 Sn (1 at 2.72 and 3 at 2.92 Å) and 1 Au at 2.87 Å", "Ga1 and Ga3": "4 Au at 2.57 to 2.67 Å, 3 Ga at 3.05 Å and 3 Sn at 3.37 to 3.39 Å", "Ga2": "4 Au (3 at 2.68 and 1 at 2.88 Å) and 6 Sn (3 at 3.11 and 3 at 3.46 Å)", "Sn1": "4 Au (1 at 2.72 and 3 at 2.73 Å), 3 Ga at 3.11 Å and 3 Sn at 3.63 Å", "Sn2": "6 Au (3 at 2.87 and 3 at 2.96 Å), 3 Ga at 3.37 Å and 3 Sn at 3.63 Å", "Sn3": "6 Au (3 at 2.89 and 3 at 2.92 Å) and 6 Ga (3 at 3.39 and 3 at 3.46 Å)"}, "lowest_mixture_of_other_formulas": [{"formula": "Au2Ga2Sn", "space_group": "P6_3/mmc", "share_of_atoms": 0.75, "formation_energy_eV_per_atom": -0.197, "structure_is_by_analogy": true}, {"formula": "Au2Sn3", "space_group": "Pnma", "share_of_atoms": 0.25, "formation_energy_eV_per_atom": -0.115, "structure_is_from": "our own calculations"}], "energy_above_that_mixture_meV_per_atom": 15}, "structure": {"cell": {"a": 4.367, "c": 13.01}, "sites": [["Au", "1a", 0, 0, 0], ["Au", "1a", 0, 0, 0.224], ["Au", "1b", "1/3", "2/3", 0.4887], ["Au", "1b", "1/3", "2/3", 0.7097], ["Ga", "1a", 0, 0, 0.4224], ["Ga", "1a", 0, 0, 0.7786], ["Ga", "1b", "1/3", "2/3", 0.2909], ["Sn", "1b", "1/3", "2/3", 0.9191], ["Sn", "1c", "2/3", "1/3", 0.1194], ["Sn", "1c", "2/3", "1/3", 0.5967]], "relaxed_in": "r²SCAN", "before_relaxation": {"source": "a calculated one, made by putting other elements into a structure from the Materials Project or the Crystallography Open Database and relaxing it with the learned potential PET-OMat", "space_group": "P3m1", "cell": {"a": 4.452, "c": 13.078}, "sites": [["Au", "1a", 0, 0, 0], ["Au", "1a", 0, 0, 0.2232], ["Au", "1b", "1/3", "2/3", 0.4899], ["Au", "1b", "1/3", "2/3", 0.7094], ["Ga", "1a", 0, 0, 0.4241], ["Ga", "1a", 0, 0, 0.7787], ["Ga", "1b", "1/3", "2/3", 0.2899], ["Sn", "1b", "1/3", "2/3", 0.9202], ["Sn", "1c", "2/3", "1/3", 0.1178], ["Sn", "1c", "2/3", "1/3", 0.5988]]}}, "notes_on_the_results": {"notes": ["No lower state came from starting with parallel spins."]}, "run_times": {"relaxation_and_ground_state": ["The learned potential PET-MAD, first guess at the structure, which DFT may not use (10 atoms): 11 s on 4 vCPUs (AMD EPYC).", "Our DFT code, r²SCAN single point, 5 runs (10 atoms): from 9 s (192 k-points, light settings) to 21 s (484 k-points) on 4 vCPUs (AMD EPYC), summing to 83 s.", "Our DFT code, r²SCAN relaxation (10 atoms, 225 k-points, 5 steps): 9 s on 16 vCPUs (AMD EPYC).", "Our DFT code, r²SCAN single point with band energies (10 atoms, 225 k-points, bands at 111 k-points): 15 s on 16 vCPUs (AMD EPYC).", "Our DFT code, r²SCAN single point with density of states (10 atoms, 144 k-points, 1,152-point k-mesh for the density of states): 14 s on 16 vCPUs (AMD EPYC).", "Our DFT code, r²SCAN+SOC single point with density of states (10 atoms, 144 k-points, 1,152-point k-mesh for the density of states): 38 s on 16 vCPUs (AMD EPYC).", "Together these used 27 vCPU-minutes."]}}